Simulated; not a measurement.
{"series": "A molecule breaks one of a surface atom's bonds (the proton's relay: none; the surface: α-cristobalite SiO₂(101) with 4.9 single silanols per nm²; the site: 1; the bond: to *O (a back bond); the atom's end groups: F; the atom's bonds to the solid: 3; the atom's replaced neighbours: 1 NH)", "what_changes": "the etchant", "about": "These values are gathered from the members' own records, and the series may have further members that aren't given here. A pair of members is compared in the methods that have both. The methods disagree on it if two put it in opposite orders, each by more than any stated margin, and it's otherwise too close to tell if one is within that margin. Signs are counted likewise. A percentage is null where the mean size is within the margin. Agreement between methods doesn't show that they're right.", "quantities": [{"quantity": "the barrier from the lowest earlier minimum on the surface to the saddle, in eV", "methods_and_checks": ["Plane-wave PAW DFT on slabs in VASP 6.6.1, with no zero-point terms. A learned potential proposed the structures, r²SCAN+rVV10 converged them, and any other method is a single point on those. Where 17 saddles from the same search were set against experiments, mostly for small molecules on silicon and metals, r²SCAN+rVV10's energy from the gas was off by 0.38 eV on average (70% of their mean size), and too low in 16. Against seven measured activation energies of eliminations from silanes, halodisilanes and germanes in the gas, r²SCAN+rVV10 with zero-point terms was off by 0.18 eV on average (8%), and missed our mark on the changes between like reactions (0.28 eV off, or about 100% of their mean size). On those molecules ωB97M-V (7%) and CCSD(T) (5%) met our marks. The highest step of one atom's removal didn't predict the measured activation energies of eight whole etches of Si and SiO₂, and missed our mark. Three of those, all by halogens or their atoms, had a stage for which no path to a stable product was found, and the other five were off by 0.8 eV on average (about 80%). These checks, and any counts of repeated searches, are from calculations in our DFT code, another code. The quickest 26 of 28 steps that were searched afresh in both codes had the same sort of outcome, though in one a search found only a part of the path. Their r²SCAN+rVV10 barriers and other energies differed by a mean 0.018 eV (under 2%), and by at most 0.05 eV but for two reaction energies (0.13 and 0.28 eV), whose searches probably found different products. The other 2 weren't compared. RPBE has no dispersion term, so can put a state that dispersion binds, as it does a large adsorbed molecule, far too high. The methods' agreement is therefore also counted without it. A value “on a cluster” is a hybrid's on the slab, corrected to the named method on a cluster that is cut from it, and so isn't independent of that hybrid's."], "members": [{"member": "CH₃F", "r²SCAN+rVV10": 3.3, "CCSD(T) on a cluster": 3.62, "HSE06-D3(BJ)": 3.56, "rev-vdW-DF2": 3.2, "RPBE": 3.62, "ωB97M-V on a cluster": 3.46}, {"member": "HCl", "r²SCAN+rVV10": 1.65, "HSE06-D3(BJ)": 1.67, "rev-vdW-DF2": 1.58, "RPBE": 1.7}, {"member": "HF", "r²SCAN+rVV10": 1.5, "CCSD(T) on a cluster": 1.68, "HSE06-D3(BJ)": 1.57, "rev-vdW-DF2": 1.45, "RPBE": 1.54, "ωB97M-V on a cluster": 1.57}, {"member": "H₂O", "note": "Its own record lists a doubt.", "r²SCAN+rVV10": 1.76, "CCSD(T) on a cluster": 1.99, "HSE06-D3(BJ)": 1.85, "rev-vdW-DF2": 1.67, "RPBE": 1.89, "ωB97M-V on a cluster": 1.88}], "agreement": {"margin": 0.03, "all methods but CCSD(T) on a cluster and RPBE and ωB97M-V on a cluster": {"on_each_member's_sign": {"agree": 4, "disagree": 0}, "on_each_pair's_order": {"agree": 6, "disagree": 0}}, "all methods": {"on_each_member's_sign": {"agree": 4, "disagree": 0}, "on_each_pair's_order": {"agree": 6, "disagree": 0}}, "HSE06-D3(BJ) against r²SCAN+rVV10": {"on_each_member's_sign": {"agree": 4, "disagree": 0}, "on_each_pair's_order": {"agree": 6, "disagree": 0}, "mean_difference": 0.11, "mean_absolute_difference_as_percent_of_the_mean_size": 5.4, "mean_absolute_difference_in_changes_between_members_as_percent_of_their_mean_size": 13.4}, "rev-vdW-DF2 against r²SCAN+rVV10": {"on_each_member's_sign": {"agree": 4, "disagree": 0}, "on_each_pair's_order": {"agree": 6, "disagree": 0}, "mean_difference": -0.0775, "mean_absolute_difference_as_percent_of_the_mean_size": 3.8, "mean_absolute_difference_in_changes_between_members_as_percent_of_their_mean_size": 3.1}, "RPBE against r²SCAN+rVV10": {"on_each_member's_sign": {"agree": 4, "disagree": 0}, "on_each_pair's_order": {"agree": 6, "disagree": 0}, "mean_difference": 0.135, "mean_absolute_difference_as_percent_of_the_mean_size": 6.6, "mean_absolute_difference_in_changes_between_members_as_percent_of_their_mean_size": 16.7}, "CCSD(T) on a cluster against r²SCAN+rVV10": {"on_each_member's_sign": {"agree": 3, "disagree": 0}, "on_each_pair's_order": {"agree": 3, "disagree": 0}, "mean_difference": 0.243, "mean_absolute_difference_as_percent_of_the_mean_size": 11.1, "mean_absolute_difference_in_changes_between_members_as_percent_of_their_mean_size": 7.8}, "ωB97M-V on a cluster against r²SCAN+rVV10": {"on_each_member's_sign": {"agree": 3, "disagree": 0}, "on_each_pair's_order": {"agree": 3, "disagree": 0}, "mean_difference": 0.117, "mean_absolute_difference_as_percent_of_the_mean_size": 5.3, "mean_absolute_difference_in_changes_between_members_as_percent_of_their_mean_size": 5.0}}}, {"quantity": "the largest rise on the whole way from the reactants to the products, any desorption included, in eV", "methods_and_checks": ["Plane-wave PAW DFT on slabs in VASP 6.6.1, with no zero-point terms. A learned potential proposed the structures, r²SCAN+rVV10 converged them, and any other method is a single point on those. Where 17 saddles from the same search were set against experiments, mostly for small molecules on silicon and metals, r²SCAN+rVV10's energy from the gas was off by 0.38 eV on average (70% of their mean size), and too low in 16. Against seven measured activation energies of eliminations from silanes, halodisilanes and germanes in the gas, r²SCAN+rVV10 with zero-point terms was off by 0.18 eV on average (8%), and missed our mark on the changes between like reactions (0.28 eV off, or about 100% of their mean size). On those molecules ωB97M-V (7%) and CCSD(T) (5%) met our marks. The highest step of one atom's removal didn't predict the measured activation energies of eight whole etches of Si and SiO₂, and missed our mark. Three of those, all by halogens or their atoms, had a stage for which no path to a stable product was found, and the other five were off by 0.8 eV on average (about 80%). These checks, and any counts of repeated searches, are from calculations in our DFT code, another code. The quickest 26 of 28 steps that were searched afresh in both codes had the same sort of outcome, though in one a search found only a part of the path. Their r²SCAN+rVV10 barriers and other energies differed by a mean 0.018 eV (under 2%), and by at most 0.05 eV but for two reaction energies (0.13 and 0.28 eV), whose searches probably found different products. The other 2 weren't compared. RPBE has no dispersion term, so can put a state that dispersion binds, as it does a large adsorbed molecule, far too high. The methods' agreement is therefore also counted without it. A value “on a cluster” is a hybrid's on the slab, corrected to the named method on a cluster that is cut from it, and so isn't independent of that hybrid's."], "members": [{"member": "CH₃F", "r²SCAN+rVV10": 3.3, "CCSD(T) on a cluster": 3.62, "HSE06-D3(BJ)": 3.56, "rev-vdW-DF2": 3.2, "RPBE": 3.62, "ωB97M-V on a cluster": 3.46}, {"member": "HCl", "r²SCAN+rVV10": 1.65, "HSE06-D3(BJ)": 1.67, "rev-vdW-DF2": 1.58, "RPBE": 1.7}, {"member": "HF", "r²SCAN+rVV10": 1.5, "CCSD(T) on a cluster": 1.68, "HSE06-D3(BJ)": 1.57, "rev-vdW-DF2": 1.45, "RPBE": 1.54, "ωB97M-V on a cluster": 1.57}, {"member": "H₂O", "note": "Its own record lists a doubt.", "r²SCAN+rVV10": 1.76, "CCSD(T) on a cluster": 1.99, "HSE06-D3(BJ)": 1.85, "rev-vdW-DF2": 1.67, "RPBE": 1.89, "ωB97M-V on a cluster": 1.88}], "agreement": {"margin": 0.03, "all methods but CCSD(T) on a cluster and RPBE and ωB97M-V on a cluster": {"on_each_member's_sign": {"agree": 4, "disagree": 0}, "on_each_pair's_order": {"agree": 6, "disagree": 0}}, "all methods": {"on_each_member's_sign": {"agree": 4, "disagree": 0}, "on_each_pair's_order": {"agree": 6, "disagree": 0}}, "HSE06-D3(BJ) against r²SCAN+rVV10": {"on_each_member's_sign": {"agree": 4, "disagree": 0}, "on_each_pair's_order": {"agree": 6, "disagree": 0}, "mean_difference": 0.11, "mean_absolute_difference_as_percent_of_the_mean_size": 5.4, "mean_absolute_difference_in_changes_between_members_as_percent_of_their_mean_size": 13.4}, "rev-vdW-DF2 against r²SCAN+rVV10": {"on_each_member's_sign": {"agree": 4, "disagree": 0}, "on_each_pair's_order": {"agree": 6, "disagree": 0}, "mean_difference": -0.0775, "mean_absolute_difference_as_percent_of_the_mean_size": 3.8, "mean_absolute_difference_in_changes_between_members_as_percent_of_their_mean_size": 3.1}, "RPBE against r²SCAN+rVV10": {"on_each_member's_sign": {"agree": 4, "disagree": 0}, "on_each_pair's_order": {"agree": 6, "disagree": 0}, "mean_difference": 0.135, "mean_absolute_difference_as_percent_of_the_mean_size": 6.6, "mean_absolute_difference_in_changes_between_members_as_percent_of_their_mean_size": 16.7}, "CCSD(T) on a cluster against r²SCAN+rVV10": {"on_each_member's_sign": {"agree": 3, "disagree": 0}, "on_each_pair's_order": {"agree": 3, "disagree": 0}, "mean_difference": 0.243, "mean_absolute_difference_as_percent_of_the_mean_size": 11.1, "mean_absolute_difference_in_changes_between_members_as_percent_of_their_mean_size": 7.8}, "ωB97M-V on a cluster against r²SCAN+rVV10": {"on_each_member's_sign": {"agree": 3, "disagree": 0}, "on_each_pair's_order": {"agree": 3, "disagree": 0}, "mean_difference": 0.117, "mean_absolute_difference_as_percent_of_the_mean_size": 5.3, "mean_absolute_difference_in_changes_between_members_as_percent_of_their_mean_size": 5.0}}}, {"quantity": "the saddle's energy from the gas, in eV", "methods_and_checks": ["Plane-wave PAW DFT on slabs in VASP 6.6.1, with no zero-point terms. A learned potential proposed the structures, r²SCAN+rVV10 converged them, and any other method is a single point on those. Where 17 saddles from the same search were set against experiments, mostly for small molecules on silicon and metals, r²SCAN+rVV10's energy from the gas was off by 0.38 eV on average (70% of their mean size), and too low in 16. Against seven measured activation energies of eliminations from silanes, halodisilanes and germanes in the gas, r²SCAN+rVV10 with zero-point terms was off by 0.18 eV on average (8%), and missed our mark on the changes between like reactions (0.28 eV off, or about 100% of their mean size). On those molecules ωB97M-V (7%) and CCSD(T) (5%) met our marks. The highest step of one atom's removal didn't predict the measured activation energies of eight whole etches of Si and SiO₂, and missed our mark. Three of those, all by halogens or their atoms, had a stage for which no path to a stable product was found, and the other five were off by 0.8 eV on average (about 80%). These checks, and any counts of repeated searches, are from calculations in our DFT code, another code. The quickest 26 of 28 steps that were searched afresh in both codes had the same sort of outcome, though in one a search found only a part of the path. Their r²SCAN+rVV10 barriers and other energies differed by a mean 0.018 eV (under 2%), and by at most 0.05 eV but for two reaction energies (0.13 and 0.28 eV), whose searches probably found different products. The other 2 weren't compared. RPBE has no dispersion term, so can put a state that dispersion binds, as it does a large adsorbed molecule, far too high. The methods' agreement is therefore also counted without it. A value “on a cluster” is a hybrid's on the slab, corrected to the named method on a cluster that is cut from it, and so isn't independent of that hybrid's."], "members": [{"member": "CH₃F", "r²SCAN+rVV10": 2.84, "CCSD(T) on a cluster": 3.21, "HSE06-D3(BJ)": 3.15, "rev-vdW-DF2": 2.78, "RPBE": 3.56, "ωB97M-V on a cluster": 3.05}, {"member": "HCl", "r²SCAN+rVV10": 1.14, "CCSD(T) on a cluster": 1.35, "HSE06-D3(BJ)": 1.17, "rev-vdW-DF2": 1.1, "RPBE": 1.53, "ωB97M-V on a cluster": 1.2}, {"member": "HF", "r²SCAN+rVV10": 0.8, "CCSD(T) on a cluster": 1.06, "HSE06-D3(BJ)": 0.94, "rev-vdW-DF2": 0.82, "RPBE": 1.18, "ωB97M-V on a cluster": 0.94}, {"member": "H₂O", "note": "Its own record lists a doubt.", "r²SCAN+rVV10": 1.07, "CCSD(T) on a cluster": 1.35, "HSE06-D3(BJ)": 1.2, "rev-vdW-DF2": 1.03, "RPBE": 1.55, "ωB97M-V on a cluster": 1.23}], "agreement": {"margin": 0.03, "all methods but CCSD(T) on a cluster and RPBE and ωB97M-V on a cluster": {"on_each_member's_sign": {"agree": 4, "disagree": 0}, "on_each_pair's_order": {"agree": 5, "disagree": 0, "too_close_to_tell": 1}}, "all methods": {"on_each_member's_sign": {"agree": 4, "disagree": 0}, "on_each_pair's_order": {"agree": 5, "disagree": 0, "too_close_to_tell": 1}}, "HSE06-D3(BJ) against r²SCAN+rVV10": {"on_each_member's_sign": {"agree": 4, "disagree": 0}, "on_each_pair's_order": {"agree": 5, "disagree": 0, "too_close_to_tell": 1}, "mean_difference": 0.152, "mean_absolute_difference_as_percent_of_the_mean_size": 10.4, "mean_absolute_difference_in_changes_between_members_as_percent_of_their_mean_size": 13.7}, "rev-vdW-DF2 against r²SCAN+rVV10": {"on_each_member's_sign": {"agree": 4, "disagree": 0}, "on_each_pair's_order": {"agree": 6, "disagree": 0}, "mean_difference": -0.03, "mean_absolute_difference_as_percent_of_the_mean_size": 2.7, "mean_absolute_difference_in_changes_between_members_as_percent_of_their_mean_size": 3.9}, "CCSD(T) on a cluster against r²SCAN+rVV10": {"on_each_member's_sign": {"agree": 4, "disagree": 0}, "on_each_pair's_order": {"agree": 5, "disagree": 0, "too_close_to_tell": 1}, "mean_difference": 0.28, "mean_absolute_difference_as_percent_of_the_mean_size": 19.1, "mean_absolute_difference_in_changes_between_members_as_percent_of_their_mean_size": 8.1}, "RPBE against r²SCAN+rVV10": {"on_each_member's_sign": {"agree": 4, "disagree": 0}, "on_each_pair's_order": {"agree": 5, "disagree": 0, "too_close_to_tell": 1}, "mean_difference": 0.493, "mean_absolute_difference_as_percent_of_the_mean_size": 33.7, "mean_absolute_difference_in_changes_between_members_as_percent_of_their_mean_size": 17.9}, "ωB97M-V on a cluster against r²SCAN+rVV10": {"on_each_member's_sign": {"agree": 4, "disagree": 0}, "on_each_pair's_order": {"agree": 5, "disagree": 0, "too_close_to_tell": 1}, "mean_difference": 0.142, "mean_absolute_difference_as_percent_of_the_mean_size": 9.7, "mean_absolute_difference_in_changes_between_members_as_percent_of_their_mean_size": 7.6}}}, {"quantity": "the adsorption energy, in eV", "methods_and_checks": ["Plane-wave PAW DFT on slabs in VASP 6.6.1, with no zero-point terms. A learned potential proposed the structures, r²SCAN+rVV10 converged them, and any other method is a single point on those. Where 17 saddles from the same search were set against experiments, mostly for small molecules on silicon and metals, r²SCAN+rVV10's energy from the gas was off by 0.38 eV on average (70% of their mean size), and too low in 16. Against seven measured activation energies of eliminations from silanes, halodisilanes and germanes in the gas, r²SCAN+rVV10 with zero-point terms was off by 0.18 eV on average (8%), and missed our mark on the changes between like reactions (0.28 eV off, or about 100% of their mean size). On those molecules ωB97M-V (7%) and CCSD(T) (5%) met our marks. The highest step of one atom's removal didn't predict the measured activation energies of eight whole etches of Si and SiO₂, and missed our mark. Three of those, all by halogens or their atoms, had a stage for which no path to a stable product was found, and the other five were off by 0.8 eV on average (about 80%). These checks, and any counts of repeated searches, are from calculations in our DFT code, another code. The quickest 26 of 28 steps that were searched afresh in both codes had the same sort of outcome, though in one a search found only a part of the path. Their r²SCAN+rVV10 barriers and other energies differed by a mean 0.018 eV (under 2%), and by at most 0.05 eV but for two reaction energies (0.13 and 0.28 eV), whose searches probably found different products. The other 2 weren't compared. RPBE has no dispersion term, so can put a state that dispersion binds, as it does a large adsorbed molecule, far too high. The methods' agreement is therefore also counted without it. A value “on a cluster” is a hybrid's on the slab, corrected to the named method on a cluster that is cut from it, and so isn't independent of that hybrid's."], "members": [{"member": "CH₃F", "r²SCAN+rVV10": -0.46, "CCSD(T) on a cluster": -0.41, "HSE06-D3(BJ)": -0.41, "rev-vdW-DF2": -0.42, "RPBE": -0.06, "ωB97M-V on a cluster": -0.41}, {"member": "HCl", "r²SCAN+rVV10": -0.51, "HSE06-D3(BJ)": -0.5, "rev-vdW-DF2": -0.48, "RPBE": -0.17}, {"member": "HF", "r²SCAN+rVV10": -0.69, "CCSD(T) on a cluster": -0.62, "HSE06-D3(BJ)": -0.63, "rev-vdW-DF2": -0.63, "RPBE": -0.37, "ωB97M-V on a cluster": -0.63}, {"member": "H₂O", "note": "Its own record lists a doubt.", "r²SCAN+rVV10": -0.7, "CCSD(T) on a cluster": -0.64, "HSE06-D3(BJ)": -0.65, "rev-vdW-DF2": -0.64, "RPBE": -0.34, "ωB97M-V on a cluster": -0.65}], "agreement": {"margin": 0.03, "all methods but CCSD(T) on a cluster and RPBE and ωB97M-V on a cluster": {"on_each_member's_sign": {"agree": 4, "disagree": 0}, "on_each_pair's_order": {"agree": 5, "disagree": 0, "too_close_to_tell": 1}}, "all methods": {"on_each_member's_sign": {"agree": 4, "disagree": 0}, "on_each_pair's_order": {"agree": 5, "disagree": 0, "too_close_to_tell": 1}}, "HSE06-D3(BJ) against r²SCAN+rVV10": {"on_each_member's_sign": {"agree": 4, "disagree": 0}, "on_each_pair's_order": {"agree": 5, "disagree": 0, "too_close_to_tell": 1}, "mean_difference": 0.0425, "mean_absolute_difference_as_percent_of_the_mean_size": 7.2, "mean_absolute_difference_in_changes_between_members_as_percent_of_their_mean_size": 16.7}, "rev-vdW-DF2 against r²SCAN+rVV10": {"on_each_member's_sign": {"agree": 4, "disagree": 0}, "on_each_pair's_order": {"agree": 5, "disagree": 0, "too_close_to_tell": 1}, "mean_difference": 0.0475, "mean_absolute_difference_as_percent_of_the_mean_size": 8.1, "mean_absolute_difference_in_changes_between_members_as_percent_of_their_mean_size": 12.2}, "RPBE against r²SCAN+rVV10": {"on_each_member's_sign": {"agree": 4, "disagree": 0}, "on_each_pair's_order": {"agree": 5, "disagree": 0, "too_close_to_tell": 1}, "mean_difference": 0.355, "mean_absolute_difference_as_percent_of_the_mean_size": 60.2, "mean_absolute_difference_in_changes_between_members_as_percent_of_their_mean_size": 28.9}, "CCSD(T) on a cluster against r²SCAN+rVV10": {"on_each_member's_sign": {"agree": 3, "disagree": 0}, "on_each_pair's_order": {"agree": 2, "disagree": 0, "too_close_to_tell": 1}, "mean_difference": 0.06, "mean_absolute_difference_as_percent_of_the_mean_size": 9.7, "mean_absolute_difference_in_changes_between_members_as_percent_of_their_mean_size": 8.3}, "ωB97M-V on a cluster against r²SCAN+rVV10": {"on_each_member's_sign": {"agree": 3, "disagree": 0}, "on_each_pair's_order": {"agree": 2, "disagree": 0, "too_close_to_tell": 1}, "mean_difference": 0.0533, "mean_absolute_difference_as_percent_of_the_mean_size": 8.6, "mean_absolute_difference_in_changes_between_members_as_percent_of_their_mean_size": 4.2}}}, {"quantity": "the reaction energy, in eV", "methods_and_checks": ["Plane-wave PAW DFT on slabs in VASP 6.6.1, with no zero-point terms. A learned potential proposed the structures, r²SCAN+rVV10 converged them, and any other method is a single point on those. Where 17 saddles from the same search were set against experiments, mostly for small molecules on silicon and metals, r²SCAN+rVV10's energy from the gas was off by 0.38 eV on average (70% of their mean size), and too low in 16. Against seven measured activation energies of eliminations from silanes, halodisilanes and germanes in the gas, r²SCAN+rVV10 with zero-point terms was off by 0.18 eV on average (8%), and missed our mark on the changes between like reactions (0.28 eV off, or about 100% of their mean size). On those molecules ωB97M-V (7%) and CCSD(T) (5%) met our marks. The highest step of one atom's removal didn't predict the measured activation energies of eight whole etches of Si and SiO₂, and missed our mark. Three of those, all by halogens or their atoms, had a stage for which no path to a stable product was found, and the other five were off by 0.8 eV on average (about 80%). These checks, and any counts of repeated searches, are from calculations in our DFT code, another code. The quickest 26 of 28 steps that were searched afresh in both codes had the same sort of outcome, though in one a search found only a part of the path. Their r²SCAN+rVV10 barriers and other energies differed by a mean 0.018 eV (under 2%), and by at most 0.05 eV but for two reaction energies (0.13 and 0.28 eV), whose searches probably found different products. The other 2 weren't compared. RPBE has no dispersion term, so can put a state that dispersion binds, as it does a large adsorbed molecule, far too high. The methods' agreement is therefore also counted without it. A value “on a cluster” is a hybrid's on the slab, corrected to the named method on a cluster that is cut from it, and so isn't independent of that hybrid's."], "members": [{"member": "CH₃F", "note": "It's to the lowest product found, which is at another bond or site than the path. The path's own is +0.98 eV in r²SCAN+rVV10.", "r²SCAN+rVV10": 0.18, "HSE06-D3(BJ)": 0.35, "rev-vdW-DF2": 0.35, "RPBE": 1.2}, {"member": "HCl", "note": "It's to the lowest product found, which is at another bond or site than the path. The path's own is +0.76 eV in r²SCAN+rVV10.", "r²SCAN+rVV10": 0.1, "HSE06-D3(BJ)": 0.14, "rev-vdW-DF2": 0.13, "RPBE": 0.54}, {"member": "HF", "note": "It's to the lowest product found, which is at another bond or site than the path. The path's own is +0.32 eV in r²SCAN+rVV10.", "r²SCAN+rVV10": -0.42, "HSE06-D3(BJ)": -0.28, "rev-vdW-DF2": -0.33, "RPBE": -0.04}, {"member": "H₂O", "note": "Its own record lists a doubt. It's to the lowest product found. The path's own is -0.08 eV in r²SCAN+rVV10.", "r²SCAN+rVV10": -0.18, "HSE06-D3(BJ)": -0.06, "rev-vdW-DF2": -0.11, "RPBE": 0.28}], "agreement": {"margin": 0.03, "all methods but RPBE": {"on_each_member's_sign": {"agree": 4, "disagree": 0}, "on_each_pair's_order": {"agree": 6, "disagree": 0}}, "all methods": {"on_each_member's_sign": {"agree": 3, "disagree": 1}, "on_each_pair's_order": {"agree": 6, "disagree": 0}}, "HSE06-D3(BJ) against r²SCAN+rVV10": {"on_each_member's_sign": {"agree": 4, "disagree": 0}, "on_each_pair's_order": {"agree": 6, "disagree": 0}, "mean_difference": 0.117, "mean_absolute_difference_as_percent_of_the_mean_size": 53.4, "mean_absolute_difference_in_changes_between_members_as_percent_of_their_mean_size": 19.7}, "rev-vdW-DF2 against r²SCAN+rVV10": {"on_each_member's_sign": {"agree": 4, "disagree": 0}, "on_each_pair's_order": {"agree": 6, "disagree": 0}, "mean_difference": 0.09, "mean_absolute_difference_as_percent_of_the_mean_size": 40.9, "mean_absolute_difference_in_changes_between_members_as_percent_of_their_mean_size": 21.2}, "RPBE against r²SCAN+rVV10": {"on_each_member's_sign": {"agree": 3, "disagree": 1}, "on_each_pair's_order": {"agree": 6, "disagree": 0}, "mean_difference": 0.575, "mean_absolute_difference_as_percent_of_the_mean_size": 261.4, "mean_absolute_difference_in_changes_between_members_as_percent_of_their_mean_size": 93.3}}}]}